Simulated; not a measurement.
{"formula": "Zr5Pb3P", "space_group": "P6_3/mcm", "property": "orbital make-up of the electronic states", "method": {"name": "r²SCAN, with Löwdin's projections of the states", "program": "our DFT code", "known_error": "In our tests on 61 crystals, our DFT code and VASP agreed within 0.05 eV on a centre and 1 point on a share nine times in ten, but another choice of orbitals often changes a share by 10 to 60% of itself, and typically moves a centre by 0.1 eV, or by 0.3 for an early metal's d and 0.7 for a metal's p."}, "notes": ["Our DFT code projects the states on free atoms' orbitals, made orthogonal by Löwdin's method, and our own script averages over energy, so counts and shares are approximate.", "A shell's centre is the mean energy of the middle 80% of its filled states, over all its element's atoms, and its marks are the means around their 10% and 90% points. Its count includes its share of the bonds, so a formally empty shell has one too.", "Energies are from the Fermi level, and states are counted down to −17 eV. A shell may have gaps between its marks, so its centre is a mean and needn't be a level. Weight in a distant band can pull a mark far out, and the centre too.", "Densities of states are of both spins, and are converged to about 5%, except beside narrow peaks and in dips. Those at the Fermi level are averaged over about 0.1 eV, so beside a steep edge they take in its tail.", "The rest of the states lies in shells that aren't named, such as most elements' outer s, or in no orbital, as between the atoms. Most metals' empty p shells aren't projected on, so their neighbours' counts and shares take in part of that weight.", "These states are calculated without spin–orbit coupling, which would split Pb 6p."], "structure": {"cell": {"a": 8.689, "c": 6.042}, "sites": [["Zr", "4d", "1/3", "2/3", 0], ["Zr", "6g", 0.2459, 0, 0.25], ["Pb", "6g", 0.6005, 0, 0.25], ["P", "2b", 0, 0, 0]], "relaxed_in": "r²SCAN", "starting_structure": "a calculated one from the Open Quantum Materials Database"}, "values": {"filled_shells": {"Zr 4d": {"electrons_per_atom": 3.1, "centre_eV": -1.92, "lower_mark_eV": -6.0, "upper_mark_eV": -0.3}, "Pb 6s": {"electrons_per_atom": 1.4, "centre_eV": -9.24, "lower_mark_eV": -10.1, "upper_mark_eV": -6.9}, "Pb 6p": {"electrons_per_atom": 2.9, "centre_eV": -2.61, "lower_mark_eV": -4.8, "upper_mark_eV": -1.2}, "P 3p": {"electrons_per_atom": 3.6, "centre_eV": -4.09, "lower_mark_eV": -5.6, "upper_mark_eV": -1.8}}, "states_at_the_fermi_level_per_eV_per_atom": 0.48, "mean_states_per_eV_per_atom_in_ranges_from_the_fermi_level": {"−1.5 to 0 eV": 0.7, "−0.3 to 0 eV": 0.7, "0 to 0.3 eV": 0.34, "0 to 1.5 eV": 0.5}, "shares_at_the_fermi_level_percent": {"Zr 4d": 85, "Pb 6p": 7, "P 3p": 3, "the rest": 4}, "states_at_the_fermi_level_per_eV_per_atom_of_its_element": {"Zr 4d": 0.73, "Pb 6s": 0.006, "Pb 6p": 0.1, "P 3p": 0.15}}, "ground_state": {"method": "r²SCAN", "program": "our DFT code", "energy_above_hull_meV_per_atom": 0, "magnetic_order": "none"}, "notes_on_the_results": {"notes": ["Within 1.5 eV of the Fermi level the density of states, per eV and atom and averaged over about 0.1 eV, is highest (0.91) at −1.25 eV. It stays above half of that from −2.63 to +0.03 eV, which reaches beyond those 1.5 eV. Within 1.5 eV of the Fermi level it is lowest (0.31) at +0.15 eV."]}, "run_times": {"this_property": ["Our DFT code, r²SCAN single point with density of states (18 atoms, 150 k-points, 891-point k-mesh for the density of states): 38 s on 16 vCPUs (AMD EPYC)."]}}